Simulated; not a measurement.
{"formula": "PtN2", "space_group": "Pa-3", "property": "dielectric response", "method": {"name": "r²SCAN perturbation theory, at 0 K", "program": "dft"}, "notes": ["The indices and the reflectance, at normal incidence, hold well below the gap and above the vibrations, and the polarisability is by Clausius and Mossotti's relation.", "Tensors have x along a and y in the plane of a and b, and a Born tensor is that of the atom at its site's listed position, with a row for each direction of the field.", "The listed frequencies are harmonic, at Γ and transverse, with each degenerate set given once. Stability away from Γ wasn't calculated.", "The values leave out spin–orbit coupling.", "The remaining notes are on the crystal's structure and ground state.", "The gap in r²SCAN is typically 20 to 30% too narrow, by our tests."], "caution": "Some of these results are doubtful; see the notes after them.", "values": {"static_permittivity": 19.2, "electronic_permittivity": 17.8, "ionic_permittivity": 1.45, "refractive_index": 4.21, "principal_refractive_indices": [4.214, 4.214, 4.214], "birefringence": 0.0, "reflectance_below_the_gap": 0.38, "electronic_polarisability_Å3_per_formula_unit": 5.67, "static_permittivity_tensor": [[19.2, 0, 0], [0, 19.2, 0], [0, 0, 19.2]], "electronic_permittivity_tensor": [[17.8, 0, 0], [0, 17.8, 0], [0, 0, 17.8]], "born_charges_e": [{"site": "Pt", "mean": 1.68, "tensor": [[1.68, -0.46, -0.52], [-0.52, 1.68, -0.46], [-0.46, -0.52, 1.68]]}, {"site": "N", "mean": -0.84, "tensor": [[-0.84, 0.69, 0.62], [0.62, -0.84, 0.69], [0.69, 0.62, -0.84]]}], "infrared_active_frequencies_cm-1": [194, 236, 614, 625, 645], "permittivity_that_each_adds": [0.39, 0.03, 0.09, 0.64, 0.3], "other_optical_frequencies_cm-1": [179, 202, 623, 634, 726, 732, 745, 872, 903], "highest_polar_longitudinal_frequency_cm-1": 654}, "measured": ["Measured: highest zone-centre phonon 891 cm⁻¹ (Raman)."], "structure": {"cell": {"a": 4.82}, "sites": [["Pt", "4a", 0, 0, 0], ["N", "8c", 0.4151, 0.4151, 0.4151]], "relaxed_in": "r²SCAN", "starting_structure": "a calculated one from the Open Quantum Materials Database"}, "ground_state": {"method": "r²SCAN", "program": "dft", "energy_above_hull_meV_per_atom": 359, "magnetic_order": "none"}, "notes_on_the_results": {"notes": ["The k-mesh may be coarse for the vibrations. It wasn't refined further, since a small error in their forces would change the static permittivity by under 4%.", "Of the 1.45 that the ions add to the mean permittivity, 0.64 comes from the vibration at 625 cm⁻¹ (kinetic energy 97% N), 0.39 from that at 194 cm⁻¹ (96% Pt) and 0.30 from that at 645 cm⁻¹ (88% N and 12% Pt). The polar vibrations' mean frequency, weighted by what each adds and taken over inverse squares, is 326 cm⁻¹.", "The lowest optical vibration's kinetic energy is 97% Pt, and the highest one's 100% N.", "The structure's symmetry forbids piezoelectricity.", "The remaining notes are on the crystal's structure and ground state.", "Learned potentials relaxed some other structures of this formula and put them higher, and DFT didn't calculate them, so one may still be lower."], "on_the_method": {"known_error": "In our tests against measurements, in r²SCAN, electronic permittivities over 5, in transition metals' compounds, were typically 16% too high (12 crystals), and static ones under 20 in those compounds were 13% off (10, mostly measured at room temperature)."}}, "run_times": {"this_property": ["r²SCAN DFPT Γ-point phonons, permittivity and Born charges with their ground state (12 atoms, 128 k-points, 432-point k-mesh for the density and further k-points of its own for the field's response): 42 s on 4 vCPUs (AMD EPYC 9R45)."]}}